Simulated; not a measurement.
{"film": "amorphous In₂O₃", "defect": "one added H", "series": "Added H atoms in amorphous In₂O₃, from site to site", "method": "Plane-wave PAW DFT in our DFT code, at the one k-point (¼, ¼, ¼) and at the film's own fixed lattice. r²SCAN found the structures, with the middle of a smooth cutoff at 330 eV in the searches and then at 540 eV. HSE06, DD-PBE0 and HISS are single points at those structures, at 510 eV. DD-PBE0 has 1/ε∞ = 0.243 of exact exchange, by the film's calculated ε∞, and HISS is a double range-separated hybrid. An even number of electrons was relaxed without spin, and then tested for a lower magnetic state in r²SCAN, but in the hybrids only at saddles with a narrow gap. \"HSE06, relaxed\" is no single point, but has each structure converged again in HSE06. At each charge DFT relaxed starting structures about the site, and for a full shell that stayed there a learned potential proposed more. The lowest form at the site was taken, which needn't be the lowest in the cell. Where hops were searched, it then settled, step by step, into any lower minimum that it reaches with its electrons kept, either over less than 0.2 eV or, if that minimum is no hop away, by a way no higher than its lowest hop. Values are for the settled form unless they say otherwise. H was searched throughout one sphere, of radius 3.5 Å about an O, so its forms lie at different places. At +1 it's a hydroxyl. At −1 it was searched as H⁻ on metal, and separately as a hydroxyl beside two electrons that metals trap within 4.2 Å of the H, and a level takes the lower of those in each method unless it says otherwise. That second search mostly began by drawing two metals together as the O between them made way. It had no learned potential, hops or settling, so how fast its form arises is unknown, and charge 0 wasn't started from it. A formation energy has the Fermi level at the conduction edge, counts O from ½O₂ and H from ½H₂ at rest, and has Kumagai and Oba's correction for a charge's images. A level (q/q′) is the Fermi level at which those charges tie. Levels are counted from the same method's conduction edge in the perfect cell, with its atoms at rest, so a negative one is in the gap and a positive one in the band. That edge is at Γ, from a 2×2×2 mesh. Electrons that spread over more than a quarter of the atoms are the band's, and give no value. Atoms' shares and charges, lengths and harmonic wavenumbers are r²SCAN's. A free energy adds the ideal gas and three modes for each atom that comes or goes, and no other change in the film's vibrations or edges. To see whether the glass itself had relaxed, each full shell's form was undone, with any missing O put back in the best of up to 25 holes. A form one hop away wasn't, and may include such a gain. It's the end of one of the lowest few hops, and others may end lower. In, Ga and Zn count as bonded to O within 2.65, 2.35 and 2.5 Å, and to H within 2.45, 2.2 and 2.25. A bond to O is broken or made if it passes that by 0.15 Å on both sides. Coordinates are in Å from the O, the vacant site, the H or the middle of two H.", "film's_making": "The film is modelled by 7 cubic, periodic and stoichiometric cells of 180 atoms, with no surface and no hydrogen of their own. A learned potential cooled each from a melt, at 30 K/ps from 1,900 to 700 K, at no pressure. Most compositions were cooled more slowly, but those like this one then tend to crystallise. 5 more of this film's cells were dropped for beginning to crystallise. r²SCAN relaxed the cells to zero pressure, though a cube keeps a shear stress of about 1 GPa, and aged them: it put a vacancy (neutral, and +2) or a proton at each O, or a hydride beside each metal atom, relaxed, undid that and relaxed again, and kept any form that was over 0.04 eV lower with no O–O or metal–metal bond. A wider search can still find lower ones. A sputtered or ALD film isn't made so, and its structure may differ.", "known_errors": "At 34 sites r²SCAN's search was repeated with twice the effort and another seed. Of their 60 forms, 49 kept their energy within 0.05 eV. Seven came out lower, by up to 0.4 eV (about 30% of r²SCAN's gap), and four higher, by up to 0.75. Forms in five compositions were relaxed again in cells eight times as large, in r²SCAN at the lower cutoff and with no new search. Some bare vacancies then gave their electrons to the band, and fell by 0.4 to 1.5 eV (30% of r²SCAN's gap or more), so the small cell can hold forms that a film wouldn't. They were all three neutral ones whose filled level lay within 0.3 eV of the conduction edge, three of 13 from there to 0.7, and seven of nine at +1 within 0.6, but none of 13 deeper forms. With electrons kept at the defect, 39 levels moved by 0.05 eV (root mean square; 4% of that gap), and 81 formation energies by 0.06, but 20 others, in which more than five atoms move over 0.5 Å, by 0.18 (15%). At the same structures, 16 r²SCAN levels differed in VASP by 0.04 eV, and 40 formation energies by 0.07 (root mean squares; 3 and 5% of the gap). From each method's conduction edge, 29 levels lay on average 0.57 eV higher in r²SCAN than in the RPA with G₀W₀'s edge, and 0.40 higher in HSE06 (19 and 14% of G₀W₀'s gap). DD-PBE0's and HISS's differed from the RPA's by 2 and 5% of it (root mean squares), though their gaps are 17% wider. Those tests were made before the hydroxyl was searched at −1. With about twice the starts its energy stayed within 0.05 eV at 17 of 24 sites, fell at six, by up to 0.3 eV (about 25% of r²SCAN's gap), and rose at one, by 0.4. A site then also starts from the whole cell's other minima, which lowered about one in eight, by a median of 0.3 eV and up to 1.2. Others may be missed by as much. In cells eight times as large, 20 forms with two electrons trapped beside one H were relaxed again too. Five of the nine whose filled level lay over r²SCAN's conduction edge or within 0.3 eV of it gave them to the band, but none of 11 deeper ones. With their electrons kept, their levels moved by 0.05 eV (root mean square; 3% of r²SCAN's gap). With the hydroxyl, 13 r²SCAN levels differed in VASP by 0.02 eV (2% of the gap), and 11 lay on average 0.57 eV over the RPA's, HSE06's 0.36 over, DD-PBE0's 0.04 under and HISS's 0.06 over (19, 12, 1 and 2% of G₀W₀'s gap). The correction for images puts its whole charge at the H, which by a model of two point charges lowers its level by about 0.02 eV.", "lab_check": "We found no measured thermodynamic level or formation energy of this defect in an amorphous film, so those and their trends with composition are unchecked. r²SCAN and HSE06 make H a shallow donor in crystalline ZnO, In₂O₃ and β-Ga₂O₃, as H or muonium is observed to be, while DD-PBE0 and HISS put its (+1/−1) level 0.3 eV under β-Ga₂O₃'s conduction edge. In dense amorphous InGaZnO₄ each method makes the lowest H⁺ stabler than the lowest H⁻ up to the conduction edge, in all eight cells, and in HSE06 no neutral atom was stable at any of 58 sites, as measured carriers and muons imply. A hydroxyl beside two trapped electrons, which was searched after that check, is stabler than the cell's lowest H⁺ at the edge in one of them in DD-PBE0 and HISS, and in none in r²SCAN or HSE06. With no bar set, H⁻'s filled level there (at the 50 or so sites where it stood out from the valence band) was on average 27% shallower in HSE06 than a measured state that grows with H but may be OH's, and 3 to 6% deeper in HISS and DD-PBE0. Five of hydrogen's harmonic wavenumbers in crystalline ZnO and In₂O₃ were 5.3% from measured ones in r²SCAN (root mean square, with the stretches' anharmonicity taken out), which just misses our bar of 5%. HSE06's gap of amorphous InGaZnO₄ is 21% under measured ones, and DD-PBE0's and HISS's are 8 to 9% over.", "cell": {"atoms": "In72 O108", "side_Å": 13.43, "film's_density_g/cm³": 6.77}, "site": "cell 5, site 128, an O that was chosen at random, apart from its cell's others", "cell's_gap_eV": {"r²SCAN": 1.09, "HSE06": 1.99, "DD-PBE0": 2.61, "HISS": 2.88, "HSE06, relaxed": 2.06}, "calculated_static_permittivity_in_the_correction": 15.9, "charges": [{"charge": "+1", "starting_structures": "54, of which 13 went to another place or bonding", "hydrogen_is": "a hydroxyl", "hydrogen": [{"nearest_O_Å": 0.988, "next_O_Å": 1.83, "between_those_O_Å": 2.82, "nearest_O's_metals": "In at 2.12 Å (5 O), In at 2.19 Å (6 O)", "Bader_charge_e": 0.6}], "from_the_chosen_site_Å": 2.74, "film's_change": {"furthest_move": "O by 0.49 Å"}, "atoms_within_3.5_Å_xyz": "H 0.00 0.00 0.00; O 0.50 -0.28 0.80; O -1.08 0.46 -1.41; In 0.24 -2.38 0.88; O 2.12 1.33 -0.73; In -0.77 0.23 2.51; O -0.43 2.15 1.61; In -1.75 2.08 -0.14; O -1.65 -2.25 0.00; In 0.41 1.46 -2.39; O -2.52 0.48 1.30; In -1.43 -1.63 -2.06; In 3.00 -0.47 -0.10; O 2.04 -2.33 -0.34; In 1.54 2.61 0.82; O -0.03 3.07 -1.01; O 0.44 -1.29 -2.95", "H's_wavenumbers_cm⁻¹": [3264, 1092, 955], "formation_energy_eV": {"r²SCAN": -1.7, "HSE06": -1.66, "DD-PBE0": -1.38, "HISS": -1.41, "HSE06, relaxed": -1.58}, "of_which_the_images'_correction_in_r²SCAN_eV": 0.08, "to_add_for_a_free_energy_eV": {"for its H, against 0.05 bar of H₂": {"100 °C": 0.45}}}, {"charge": "0", "searched_without": "any start from the hydroxyl beside trapped electrons, which with one electron may be a form too, and the lowest", "starting_structures": "2, of which 2 gave electrons to the conduction band", "no_form": "r²SCAN found none here, and the hybrids weren't tried."}, {"charge": "−1", "searched_as": "H⁻ on metal", "starting_structures": "45, of which 3 went to another place or bonding and 28 gave electrons to the conduction band", "hydrogen_is": "H on metal", "hydrogen": [{"nearest_O_Å": 2.435, "its_metals": "In at 2.11 Å (6 O), In at 2.20 Å (5 O), In at 2.40 Å (5 O)", "Bader_charge_e": -0.51}], "from_the_chosen_site_Å": 3.05, "film's_change": {"furthest_move": "O by 1.86 Å", "move_over_0.5_Å": "4 O", "bonds_broken": "6 In–O", "bonds_made": "4 In–O"}, "atoms_within_3.5_Å_xyz": "H 0.00 0.00 0.00; In 0.26 2.00 -0.64; In -1.92 -0.36 -1.01; In 1.81 0.08 1.57; O 1.17 0.60 -2.05; In 1.14 -1.88 -1.26; O -1.99 1.66 -0.35; O 1.12 2.07 1.36; O 0.27 -0.87 2.59; O -0.80 -1.81 -1.91; O 2.17 -1.74 0.63; O -2.29 -1.56 0.77; In -0.72 -2.49 1.79", "H's_wavenumbers_cm⁻¹": [923, 786, 747], "highest_filled_Kohn–Sham_level_with_over_8%_on_H,_where_near_or_over_the_valence_edge_eV": {"r²SCAN": -0.8, "HSE06": -1.52, "DD-PBE0": -2.13, "HISS": -2.27, "HSE06, relaxed": -1.57}, "formation_energy_eV": {"r²SCAN": 2.05, "HSE06": 1.78, "DD-PBE0": 1.51, "HISS": 1.28, "HSE06, relaxed": 1.77}, "of_which_the_images'_correction_in_r²SCAN_eV": 0.1, "to_add_for_a_free_energy_eV": {"for its H, against 0.05 bar of H₂": {"100 °C": 0.27}}}, {"charge": "−1", "searched_as": "a hydroxyl beside two trapped electrons", "starting_structures": "88, of which 72 gave electrons to the conduction band and 11 went to another place or bonding, but the structure given came from a search of the whole cell, whose runs are in that one's record", "hydrogen_is": "a hydroxyl", "hydrogen": [{"nearest_O_Å": 0.975, "next_O_Å": 2.05, "between_those_O_Å": 2.98, "nearest_O's_metals": "In at 2.17 Å (4 O), In at 2.19 Å (6 O)", "Bader_charge_e": 0.57}], "trapped_electrons": {"of_the_highest_filled_level": "In with 4 O has 21% (and gains 0.69 e), In with 4 O has 13% (and gains 0.36 e)", "closest_of_those_metals": "In–In at 2.78 Å, against 3.45 in the perfect film"}, "from_the_chosen_site_Å": 2.68, "film's_change": {"furthest_move": "O by 1.26 Å", "move_over_0.5_Å": "2 O and 1 In", "bonds_broken": "2 In–O", "bonds_made": "2 In–O"}, "atoms_within_3.5_Å_xyz": "H 0.00 0.00 0.00; O 0.38 -0.51 0.74; O -1.25 0.48 -1.55; O 2.01 1.24 -0.77; In -0.22 -2.49 0.10; O -0.52 2.00 1.57; In -0.91 -0.05 2.44; In -1.84 2.01 -0.18; In 0.36 1.34 -2.50; In 2.90 -0.55 -0.11; O -2.65 0.45 1.24; In 1.43 2.52 0.77; In -1.43 -1.56 -2.22; O 1.95 -2.38 -0.56; O -0.09 2.95 -1.06; O -2.01 -2.39 1.12; O 0.44 -0.94 -3.19", "H's_wavenumbers_cm⁻¹": [3545, 992, 808], "trapped_electrons'_Kohn–Sham_level_eV": {"r²SCAN": -0.05, "HSE06": -0.53, "DD-PBE0": -1.12, "HISS": -1.03, "HSE06, relaxed": -0.7}, "formation_energy_eV": {"r²SCAN": 0.62, "HSE06": 0.3, "DD-PBE0": 0.03, "HISS": -0.21, "HSE06, relaxed": 0.26}, "of_which_the_images'_correction_in_r²SCAN_eV": 0.04, "to_add_for_a_free_energy_eV": {"for its H, against 0.05 bar of H₂": {"100 °C": 0.45}}}], "level_(+1/−1)_from_the_conduction_edge_eV": {"r²SCAN": 1.16, "HSE06": 0.98, "DD-PBE0": 0.71, "HISS": 0.6, "HSE06, relaxed": 0.92}, "that_level_with_each_form_at_−1_eV": {"searched as H⁻ on metal": {"r²SCAN": 1.88, "HSE06": 1.72, "DD-PBE0": 1.45, "HISS": 1.34, "HSE06, relaxed": 1.68}, "searched as a hydroxyl beside two trapped electrons": {"r²SCAN": 1.16, "HSE06": 0.98, "DD-PBE0": 0.71, "HISS": 0.6, "HSE06, relaxed": 0.92}}, "stable_charge_at_the_conduction_edge,_before_any_hop": {"r²SCAN": "+1", "HSE06": "+1", "DD-PBE0": "+1", "HISS": "+1", "HSE06, relaxed": "+1"}, "those_methods_agree_on_it": true, "notes": ["In the first form at −1, the film doesn't go back once the defect is undone, but in r²SCAN stays 0.47 eV over where it began.", "In the second form at −1, in r²SCAN, the highest filled level lies over the conduction edge or within 0.3 eV of it, so in a larger cell the band may take its electrons."], "note_on_the_runs": "A run of rough relaxations has up to four, with the time of all and the steps of the longest.", "run_times": ["rough r²SCAN relaxations of a search, in our DFT code, 32 runs (180 to 181 atoms): 38 to 674 s each on 8 vCPUs (AMD EPYC, Intel Xeon).", "relaxations with a learned potential, and not DFT, 2 runs (181 atoms): 7 to 8 s each on one shared H100.", "r²SCAN relaxation and single point, in our DFT code, 4 runs (180 to 181 atoms): 306 to 808 s each on 8 vCPUs (AMD EPYC, Intel Xeon).", "single points in HSE06, DD-PBE0, HISS, with the search for lower states, in our DFT code, 3 runs (180 to 181 atoms): 36 to 46 s each on one H200.", "HSE06 relaxation and single point, in our DFT code, 3 runs (180 to 181 atoms): 24 to 39 s each on one H200.", "r²SCAN force constants by finite differences, in our DFT code, 3 runs (181 atoms): 313 to 692 s each on 8 vCPUs (AMD EPYC).", "the molecule H₂ in each method, in our DFT code (2 atoms): 69 s on one H200.", "rough r²SCAN relaxations of a search, in our DFT code, 25 runs (180 to 181 atoms): 230 to 2,643 s each on 4 vCPUs (AMD EPYC, Intel Xeon).", "single points in HSE06, DD-PBE0, HISS, with the search for lower states, in our DFT code (181 atoms): 41 s on one H100.", "HSE06 relaxation and single point, in our DFT code (181 atoms): 24 s on one H100.", "r²SCAN relaxation and single point, in our DFT code (180 atoms): 15 s on one H200.", "single points in r²SCAN, HSE06, DD-PBE0, HISS, with the search for lower states, in our DFT code (180 atoms): 147 s on one H200.", "single points in HSE06, with the search for lower states, in our DFT code (180 atoms): 46 s on one H200."]}